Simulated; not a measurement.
{"formula": "BaCaPdAl", "space_group": "R3m", "property": "one free layer's structure and bands, and the energy to peel it off the crystal", "method": {"name": "r²SCAN+rVV10", "program": "dft", "known_error": "Layers with moments or a Hubbard U are all but untested against measurement, and in our tests of r²SCAN+rVV10 on others its exfoliation energies lay within the wide scatter of measurements for three crystals and 35% under the one measurement for a fourth, and of gapless layers only graphene has been compared, whose work function it put 0.3 eV too low."}, "notes": ["Energies are for each Å² that the layer has in the crystal.", "The layer is polar, so its work functions are for its lower face and then its upper one, by the heights in its structure.", "The layer's values leave out spin–orbit coupling.", "The free layer keeps the order of spins that it has within the crystal, and no other was tried.", "r²SCAN can give a metal moments that the real one lacks, so the layer's may be false, and so may the bands that it has with them.", "The layer was relaxed with about 14 Å of vacuum between its images, keeping its symmetry, and wasn't tested for distortions or unstable vibrations. Its cell is converged to about 0.3% by its stress, with any steps made between relaxations in fixed cells.", "The space group and the ground state are the bulk crystal's, as are the sizes of the errors in the later notes, though their warnings about the method hold for the layer too.", "The remaining notes are on the crystal's structure and ground state.", "r²SCAN+rVV10 can give a metal moments that are too large, or that the real one lacks, and can choose the wrong order."], "caution": "Some of these results are doubtful; see the notes after them.", "values": {"exfoliation_energy_meV_per_Å2": 39.4, "exfoliation_energy_meV_per_atom": 160, "exfoliation_energy_from_a_better_stacking_meV_per_Å2": 39.9, "layer_band_gap_eV": 0.0, "layer_states_at_fermi_level_per_eV_per_atom": 0.8, "layer_work_function_eV": [2.84, 2.65], "layer_step_in_vacuum_level_eV": 0.19, "layer_magnetic_order": "ferromagnetic", "layer_net_moment_μB_per_formula_unit": 0.4, "layer_thickness_between_outermost_nuclei_Å": 3.97, "layer_strain_when_freed_percent": 2.9, "layer_spacing_in_the_crystal_Å": 8.16, "shortest_contact_between_layers_Å": 4.53}, "structure": {"free_layer": {"layer_group_in_its_standard_setting": "p3m1", "cell": {"a": 4.459, "b": 4.459, "gamma": 120.0}, "columns": ["element", "x", "y", "height_Å"], "atoms": [["Ba", 0.0, 0.0, -1.986], ["Ca", 0.0, 0.0, 1.986], ["Pd", 0.3333, 0.6667, 0.292], ["Al", 0.6667, 0.3333, 0.228]], "relaxed_in": "r²SCAN+rVV10"}, "bulk_crystal": {"cell": {"a": 4.335, "c": 24.468}, "sites": [["Ba", "3a", 0, 0, 0], ["Ca", "3a", 0, 0, 0.179], ["Pd", "3a", 0, 0, 0.4358], ["Al", "3a", 0, 0, 0.7649]], "relaxed_in": "r²SCAN+rVV10", "starting_structure": "a calculated one from the Alexandria database"}}, "ground_state": {"method": "r²SCAN+rVV10", "program": "dft", "energy_above_hull_meV_per_atom": 110, "magnetic_order": "ferromagnetic", "kind_of_order_is_decided_in_this_method": false}, "notes_on_the_results": {"notes": ["Those differ slightly, which adds to the error of any difference between the runs, and can by itself fail a check.", "By an estimate from runs of rigid layers, the crystal would gain 0.5 meV/Å² by sliding its layers to another stacking.", "The shortest contact between the crystal's layers is Ba–Ca, which may be partly a chemical bond, unlike those in the van der Waals crystals of our tests.", "The remaining notes are on the crystal's structure and ground state.", "The magnetic order is undecided, since no order with opposed spins was tried."]}, "run_times": {"this_property": ["r²SCAN+rVV10 single point, 5 runs (4 atoms, 1,352 k-points, spin-polarised): 24 to 85 s each on 16 vCPUs, summing to 4.1 min.", "r²SCAN+rVV10 single point, 3 runs (4 atoms, 169 k-points, spin-polarised, cell with vacuum): 69 s to 3.2 min each on 4 vCPUs, summing to 5.6 min.", "r²SCAN+rVV10 relaxation in a fixed cell, 5 runs (4 atoms, 169 k-points, spin-polarised, cell with vacuum): from 38 s (3 steps) to 1.8 min (5 steps) on 16 vCPUs (AMD EPYC), summing to 5.9 min.", "r²SCAN+rVV10 single point with band energies (4 atoms, 169 k-points, bands at 111 k-points, spin-polarised, cell with vacuum): 35 s on 16 vCPUs (AMD EPYC).", "Together these used 3.2 vCPU-hours."]}}